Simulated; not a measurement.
{"formula": "Sc2Se3", "space_group": "P-1", "property": "band gap", "method": {"name": "HSE06, without phonons or spin–orbit coupling, but for the values that name the coupling", "program": "dft", "known_error": "In our tests on 150 semiconductors to which it gave 1 to 4 eV, HSE06 missed the measured gap by 0.3 eV on average, and was up to about 1 eV too narrow in ionic ones."}, "notes": ["The change that spin–orbit coupling makes to the gap is from HSE06 made self-consistent with it.", "In our tests on 16 gaps under 4 eV, HSE06 with the coupling was 0.2 eV narrower than measured on average, and it can be 1 eV narrower in an ionic crystal.", "Coordinates of k are in the reciprocal axes of the conventional cell."], "caution": "The crystal's structure or ground state is in some doubt; see the notes after the results.", "structure": {"cell": {"a": 6.676, "b": 6.679, "c": 12.823, "alpha": 94.93, "beta": 94.99, "gamma": 120.01}, "sites": [["Sc", "1a", 0, 0, 0], ["Sc", "1h", 0.5, 0.5, 0.5], ["Sc", "2i", 0.0821, 0.7482, 0.2461], ["Sc", "2i", 0.172, 0.8389, 0.5165], ["Sc", "2i", 0.3324, 0.6661, 0], ["Se", "2i", 0.0407, 0.3794, 0.1235], ["Se", "2i", 0.1358, 0.1169, 0.3785], ["Se", "2i", 0.198, 0.5216, 0.6213], ["Se", "2i", 0.2875, 0.2924, 0.8784], ["Se", "2i", 0.3688, 0.0352, 0.1216], ["Se", "2i", 0.441, 0.7837, 0.3787]], "relaxed_in": "r²SCAN", "starting_structure": "a guess, made by putting other elements into another crystal's structure, and relaxing or resizing it with learned potentials"}, "values": {"band_gap_eV": 1.65, "gap_type": "indirect", "valence_top_at": "Γ", "conduction_bottom_at": "zone-boundary point k = (0.5, 0, −0.5)", "least_direct_gap_eV": 2.31, "least_direct_gap_at": "Γ", "band_gap_with_spin_orbit_eV": 1.5, "least_direct_gap_with_spin_orbit_eV": 2.16}, "measured": ["Measured on Sc2Se3 (Fddd): band gap 2.13 eV."], "ground_state": {"method": "r²SCAN", "program": "dft", "energy_above_hull_meV_per_atom": 9, "band_gap_eV": 1.15, "magnetic_order": "none"}, "notes_on_the_results": {"notes": ["The remaining notes are on the crystal's structure and ground state.", "The crystal lies 9 meV per atom above another structure of this formula, one from the Materials Project in space group Fddd."]}, "run_times": {"this_property": ["HSE06 single point with band energies (20 atoms, 32 k-points, bands at 5 k-points): 53 s on 32 vCPUs (AMD EPYC).", "HSE06 single point with band energies (20 atoms, 12 k-points, bands at 7 k-points): 52 s on 16 vCPUs (AMD EPYC).", "r²SCAN+SOC single point with band energies (20 atoms, 18 k-points, with a search for the band edges over many further k-points): 64 s on 16 vCPUs (Intel Xeon).", "HSE06+SOC single point with band energies (20 atoms, 12 k-points, bands at 1 k-point): 9.2 min on 8 vCPUs (AMD EPYC).", "Together these used 2.2 vCPU-hours."]}}